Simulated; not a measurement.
{"formula": "Y4Ge3", "space_group": "I-43d", "property": "surface energy and work function", "of": {"face": "(1 0 0)", "terminations": ["half a plane of Y, with Ge at 0.53 Å beneath it as cut", "half a plane of Y, with 2 Ge at 0.57 Å beneath it as cut"]}, "method": {"name": "r²SCAN on a slab", "program": "dft", "known_error": "In our r²SCAN tests, work functions were 0.2 eV too low on average and up to 0.7 (37 faces of 16 crystals), and five elements' mean surface energies within 21% of measurement; compounds' are untested."}, "notes": ["The surface stress is rough: in our test on one face of a metal, it went from 0.8 to 1.9 N/m with the mesh and the thickness.", "The cut leaves half of one plane on each side, and a face that ends in a whole plane can have very different values.", "The cut breaks 20.4 Y–Ge (2.89 to 3.25 Å) and 6.4 Y–Y (3.47 Å) bonds per nm², for the two new faces together.", "The slab's two sides differ, so its energy and stress are their means, and any pair of numbers is in the order of the terminations.", "The slab is bare and stoichiometric. A learned potential (PET-OMat) chose its cut and starting positions, from which r²SCAN relaxed it, with its middle held. A reconstruction may have been missed, and no other thickness was tried."], "caution": "Some of these results are doubtful; see the notes after them.", "structure": {"cell": {"a": 8.847}, "sites": [["Y", "16c", 0.0648, 0.0648, 0.0648], ["Ge", "12a", 0.375, 0, 0.25]], "relaxed_in": "r²SCAN", "starting_structure": "a calculated one from the Alexandria database", "slab": {"atoms": 42, "thickness_A": 13.3, "surface_cell": {"a": 8.85, "b": 8.85, "gamma": 90.0}}}, "values": {"mean_surface_energy_J_per_m2": 1.27, "work_function_eV": [2.84, 3.7], "mean_tensile_surface_stress_averaged_over_directions_N_per_m": 0.6, "outer_atoms_move_out_from_slab_middle_A": [{"Y": -0.29}, {"Y": -0.61}]}, "ground_state": {"method": "r²SCAN", "program": "dft", "energy_above_hull_meV_per_atom": 0, "magnetic_order": "none"}, "notes_on_the_results": {"notes": ["Relaxing forms new Y–Ge bonds of 3.11 Å in place of severed ones.", "It moves Y atoms by up to 1.8 Å, so the values are of a face that has rearranged, and may no longer end as it was cut.", "Another cut of this face gives 1.38 J/m², as the mean of its two sides.", "Another cut of this face gives 1.38 J/m²."]}, "run_times": {"this_property": ["The learned potential PET-OMat, first guess at the structure, which DFT may not use (14 atoms): 16 s on 4 vCPUs (Intel Xeon).", "The learned potential PET-OMat, screening and relaxations of candidate slabs, 3 runs (at most 112 atoms): from 60 s (1 face) to 3.7 min (8 faces) on 16 vCPUs (AMD EPYC), summing to 5.9 min.", "r²SCAN relaxation in a fixed cell, 7 runs (cell with vacuum): from 61 s (42 atoms, 15 k-points, 5 steps) to 3.9 min (56 atoms, 15 k-points, 5 steps) on 16 vCPUs (AMD EPYC), summing to 15 min.", "r²SCAN single point, 9 runs: from 59 s (42 atoms, 40 k-points, cell with vacuum) to 4.6 min (56 atoms, 32 k-points, cell with vacuum) on 16 vCPUs, summing to 20 min.", "r²SCAN single point (42 atoms, 40 k-points, cell with vacuum): 6 s on one H100 GPU.", "r²SCAN single point (14 atoms, 735 k-points): 3.2 min on 4 vCPUs (Intel Xeon 6975P-C).", "r²SCAN single point with band energies (42 atoms, 49 k-points, bands at 16 k-points, cell with vacuum): 1.8 min on 16 vCPUs (AMD EPYC).", "Together these used 12 vCPU-hours and 6 s of an H100.", "These runs were for 7 cuts of its faces together."]}}